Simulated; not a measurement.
{"formula": "Ba4AgBi3O12", "space_group": "Im-3m", "property": "electric field gradients and quadrupole couplings", "method": {"name": "r²SCAN", "program": "dft", "known_error": "In our tests on 74 crystals, 83 quadrupole couplings of various elements lay typically 10% from the measured ones, and within 25% four times in five, though small ones can be far off."}, "notes": ["The gradients are for atoms at rest. Vzz is the tensor's principal value of largest size. A coupling is the size of eQVzz/h, for the isotope's tabulated quadrupole moment Q (Stone, IAEA, INDC(NDS)-0833, 2021, and for Bi arXiv:2503.19488). A site's number counts its element's sites in the structure's order. The gradients are calculated with harder PAW data than usual, which can change the gradients at elements other than Bi by about a tenth.", "Spin–orbit coupling is left out, which can move the gradients at and beside Bi. In our tests it moved some heavy elements' by next to nothing, and Bi's in Bi₂Se₃ by over half.", "The remaining notes are on the crystal's structure and ground state.", "r²SCAN puts Cu's and Ag's filled d levels too high, so such a compound's gap is typically 0.8 to 1.5 eV too narrow, and can close."], "caution": "Some of these results are doubtful; see the notes after them.", "structure": {"cell": {"a": 8.587}, "sites": [["Ag", "2a", 0, 0, 0], ["Ba", "8c", 0.25, 0.25, 0.25], ["Bi", "6b", 0, 0.5, 0.5], ["O", "12d", 0.25, 0, 0.5], ["O", "12e", 0.2608, 0, 0]], "relaxed_in": "r²SCAN", "starting_structure": "a calculated one from the Alexandria database"}, "values": {"sites": {"Ag": {"Vzz_1e21_V_per_m2": 0.0}, "Ba": {"Vzz_1e21_V_per_m2": -1.76, "asymmetry": 0.0, "isotope": "137Ba", "quadrupole_coupling_size_MHz": 10.0, "highest_NQR_line_MHz": 5.02}, "Bi": {"Vzz_1e21_V_per_m2": -35.5, "asymmetry": 0.0, "Vzz_axis": "along ⟨100⟩ (towards a neighbouring O)", "isotope": "209Bi", "quadrupole_coupling_size_MHz": 362, "highest_NQR_line_MHz": 60.4}, "O1": {"Vzz_1e21_V_per_m2": 11.5, "asymmetry": 0.0, "isotope": "17O", "quadrupole_coupling_size_MHz": 7.12, "highest_NQR_line_MHz": 2.14}, "O2": {"Vzz_1e21_V_per_m2": 15.8, "asymmetry": 0.0, "isotope": "17O", "quadrupole_coupling_size_MHz": 9.79, "highest_NQR_line_MHz": 2.94}}}, "ground_state": {"method": "r²SCAN", "program": "dft", "energy_above_hull_meV_per_atom": 0, "magnetic_order": "none"}, "notes_on_the_results": {"notes": ["Among the atoms of Bi, Vzz lies along 3 different directions.", "By Löwdin's projections, Bi's p orbital along the axis of Vzz holds 0.57 electrons, and the two across it 0.56 each on average. These counts move charge from anions to cations, so they compare only between sites with like neighbours, and to about 0.03 electron. In our tests an imbalance of under 0.2 electron followed the gradient poorly.", "At Ba, O1 and O2, a coarser mesh of k-points may change the gradient by up to a quarter, or by 0.04 × 10²¹ V/m² where it is small."]}, "run_times": {"this_property": ["r²SCAN single point with electric field gradients (20 atoms, 9×9×9 k-mesh, 800 eV cutoff): 21 s on 16 vCPUs (AMD EPYC).", "r²SCAN single point with electric field gradients (20 atoms, 7×7×7 k-mesh, 800 eV cutoff): 42 s on 4 vCPUs (AMD EPYC).", "r²SCAN single point (20 atoms, 7×7×7 k-mesh): 25 s on 4 vCPUs (AMD EPYC).", "Together these used 10 vCPU-minutes."]}}